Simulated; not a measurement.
{"formula": "Na2CeVF8", "space_group": "P2/m", "property": "Bader charges", "method": {"name": "r²SCAN+U (U = 1 eV on Ce and 1 eV on V), with Bader's analysis of the density", "program": "our DFT code", "known_error": "In our tests on over 100 crystals, our DFT code's and VASP's mean charges of an element differed by 0.01 e in the median, and by about 0.3 e at most, in perchlorates, where our DFT code's match a calculation with all the electrons."}, "notes": ["A Bader charge is not an oxidation state: in a salt it's usually smaller, and in an alloy it also counts how the atoms share the space.", "Our own script averages the atoms' charges, and gives any maximum of the density on a bond between two like atoms of a non-metal or metalloid to those atoms.", "The remaining notes are on the crystal's structure and ground state.", "In our tests on five chlorides and bromides, the gap in r²SCAN with a U was up to 1.5 eV too narrow. We have tested no fluoride, whose gap may be several eV too narrow.", "r²SCAN+U can choose the wrong magnetic order, or give one to a crystal that really has none."], "caution": "The crystal's structure or ground state is in some doubt; see the notes after the results.", "structure": {"cell": {"a": 4.198, "b": 7.168, "c": 5.367, "beta": 92.67}, "sites": [["Na", "2i", 0, 0.2706, 0], ["Ce", "1g", 0.5, 0, 0.5], ["V", "1h", 0.5, 0.5, 0.5], ["F", "2m", 0.0346, 0, 0.253], ["F", "2n", 0.1296, 0.5, 0.2819], ["F", "4o", 0.3973, 0.2823, 0.7186]], "relaxed_in": "r²SCAN+U (U = 1 eV on Ce and 1 eV on V)", "starting_structure": "a calculated one from the Alexandria database"}, "values": {"mean_charges_e": {"Na": 0.91, "Ce": 2.36, "V": 2.13, "F": -0.79}, "mean_basin_volumes_Å3": {"Na": 8.2, "Ce": 17.8, "V": 8.1, "F": 14.8}}, "ground_state": {"method": "r²SCAN+U", "program": "our DFT code", "energy_above_hull_meV_per_atom": 81, "magnetic_order": "ferromagnetic", "kind_of_order_is_decided_in_this_method": false}, "notes_on_the_results": {"notes": ["The remaining notes are on the crystal's structure and ground state.", "The magnetic order is undecided, since the lowest states are too close to rank with confidence."]}, "run_times": {"this_property": ["Our DFT code, r²SCAN+U single point with Bader charges (12 atoms, 240 k-points, spin-polarised): 41 s on 16 vCPUs (Intel Xeon)."]}}